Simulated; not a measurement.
{"formula": "Ba5Pt2Au5", "space_group": "C2/m", "property": "orbital make-up of the electronic states", "method": {"name": "r²SCAN, with Löwdin's projections of the states", "program": "our DFT code", "known_error": "In our tests on 61 crystals, our DFT code and VASP agreed within 0.05 eV on a centre and 1 point on a share nine times in ten, but another choice of orbitals often changes a share by 10 to 60% of itself, and typically moves a centre by 0.1 eV, or by 0.3 for an early metal's d and 0.7 for a metal's p."}, "notes": ["Our DFT code projects the states on free atoms' orbitals, made orthogonal by Löwdin's method, and our own script averages over energy, so counts and shares are approximate.", "A shell's centre is the mean energy of the middle 80% of its filled states, over all its element's atoms, and its marks are the means around their 10% and 90% points. Its count includes its share of the bonds, so a formally empty shell has one too.", "Energies are from the Fermi level, and states are counted down to −12 eV, or −17 for Ba 5p. A shell may have gaps between its marks, so its centre is a mean and needn't be a level. Weight in a distant band can pull a mark far out, and the centre too.", "Densities of states are of both spins, and are converged to about 5%, except beside narrow peaks and in dips. Those at the Fermi level are averaged over about 0.1 eV, so beside a steep edge they take in its tail.", "The rest of the states lies in shells that aren't named, such as most elements' outer s, or in no orbital, as between the atoms. Most metals' empty p shells aren't projected on, so their neighbours' counts and shares take in part of that weight.", "The empty d shell of Ba is projected on for the shares, and not for the counts.", "The d shell of Ba is wide enough to take in part of the neighbours' states, so its weight at the Fermi level can be too high.", "These states are calculated without spin–orbit coupling, which would split Au 5d, Ba 5p and Pt 5d."], "values": {"filled_shells": {"Ba 5p": {"electrons_per_atom": 6.0, "centre_eV": -14.01, "lower_mark_eV": -14.4, "upper_mark_eV": -13.7}, "Pt 5d": {"electrons_per_atom": 9.5, "centre_eV": -2.49, "lower_mark_eV": -4.6, "upper_mark_eV": -1.6}, "Au 5d": {"electrons_per_atom": 9.8, "centre_eV": -4.5, "lower_mark_eV": -5.2, "upper_mark_eV": -3.4}}, "states_at_the_fermi_level_per_eV_per_atom": 0.51, "mean_states_per_eV_per_atom_in_ranges_from_the_fermi_level": {"−1.5 to 0 eV": 0.31, "−0.3 to 0 eV": 0.37, "0 to 0.3 eV": 0.55, "0 to 1.5 eV": 0.71}, "shares_at_the_fermi_level_percent": {"Ba 5d": 50, "Pt 5d": 7, "Au 5d": 5, "the rest": 38}, "states_at_the_fermi_level_per_eV_per_atom_of_its_element": {"Ba 5d": 0.61, "Pt 5d": 0.21, "Au 5d": 0.061}}, "structure": {"cell": {"a": 16.812, "b": 4.557, "c": 12.547, "beta": 131.11}, "sites": [["Ba", "2a", 0, 0, 0], ["Ba", "4i", 0.3007, 0, 0.4135], ["Ba", "4i", 0.3803, 0, 0.1819], ["Pt", "4i", 0.3869, 0, 0.739], ["Au", "2c", 0, 0, 0.5], ["Au", "4i", 0.061, 0, 0.3326], ["Au", "4i", 0.2931, 0, 0.8551]], "relaxed_in": "r²SCAN", "starting_structure": "a calculated one from the Alexandria database"}, "ground_state": {"method": "r²SCAN", "program": "our DFT code", "energy_above_hull_meV_per_atom": 41, "magnetic_order": "none"}, "notes_on_the_results": {"notes": ["Within 1.5 eV of the Fermi level the density of states, per eV and atom and averaged over about 0.1 eV, is highest (0.99) at +1.35 eV. Within 1.5 eV of the Fermi level it is lowest (0.20) at −0.65 eV."]}, "run_times": {"this_property": ["Our DFT code, r²SCAN single point with density of states, 2 runs (12 atoms, 8×8×8 k-mesh, 15×15×15 k-mesh for the density of states): 8.0 to 8.3 min each on 16 vCPUs (AMD EPYC).", "Of these, the runs added for the analysis of the shells (methods run: r²SCAN) used 2.2 vCPU-hours.", "Of these, the runs added for the analysis of the Fermi level (methods run: r²SCAN) used 2.1 vCPU-hours.", "A calculation may also rest on runs that weren't added for it."]}}